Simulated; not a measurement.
{"what": "The passage of one Hf atom through monolayer 1H-MoS₂ with no defect.", "series": ["Metals through monolayer 1H-MoS₂ with no defect (the metal changes)", "Hf through openings in monolayer 1H-MoS₂ (the opening changes)", "Hf through sheets with no defect (the sheet changes)"], "method": "Plane-wave PAW DFT in our DFT code, with a smooth cutoff about 450 eV, Gaussian smearing of 0.01 eV, a dipole correction and a search for lower electronic states at each minimum and top. Structures, and every value that names no other method, are from r²SCAN+rVV10 on Γ alone, at its own lattice constant. The values of HSE06+rVV10, rev-vdW-DF2, RPBE are single points at those structures, and not their own minima or saddles. HSE06's rVV10 has our DFT code's own fitted damping. RPBE has no dispersion. Each value under energies includes the change that r²SCAN+rVV10 gave on a Γ-centred 3×3 k-mesh. The periodic cell is neutral, with one guest, and the sheet free-standing, with no substrate, metal film or field. Energies are static, with no zero-point or thermal terms, and with collinear spin and no spin–orbit coupling.", "search": "The learned potential PET-MAD-S 1.6 proposed the structures: it dropped the atom on up to ten spots of each face (or of one, where they're alike) and put it at 16 random places in the sheet, all within 2.4 Å of the cell's middle, and relaxed 10 ways through, of which 1 had its minima relaxed in DFT. The minima and tops given here were then relaxed in r²SCAN+rVV10, with every atom free and the cell fixed, the tops by a climbing elastic band. The atom was also dropped on any of the usual sites that those lacked in r²SCAN+rVV10 itself. The path is the lowest over all those hops, which may be joined through copies by symmetry. Hops that looked far lower than the highest weren't climbed. No path was tried on which the atom stays behind in place of one of the sheet's, so a lower route may exist.", "lab_check": "The barriers are unchecked, as we found no measured one for a metal's passage through a known opening. Against related measurements, mostly on supported sheets or bulk crystals, r²SCAN+rVV10 missed two of our marks. Taking a top under the free atom's energy plus 0.3 eV as passable, it gave 4 of 5 reported outcomes (3 of them inferred with DFT's help), but not the only one that was blocked, Au at bilayer silica. For K on graphene it gave a binding 46% (0.46 eV) stronger, and a height just over 7% lower, than those on graphite, against marks of 25% and 7%. It met our marks on 6 bond lengths in graphene's holes (1.2% off on average; 4 are EXAFS fits of N-doped carbon powders) and on adatoms' sites and magnetism (5 of 6 right, but not Co's site).", "known_errors": "The search can miss a lower path or minimum. A second one, with other random starts and twice the effort, moved 5 of 58 random cases' barriers by over 0.1 eV: one down by 0.4 eV (53%), and four up by 8 to 14%. Another learned potential led DFT to a barrier over 0.1 eV lower in 2 of 27 (by 4 to 5%), and to such a deeper minimum in 1 of 28 (by 7% of its binding). Cells about twice as large moved 10 barriers by 0.05 eV on average (1.5% of their mean, but 45% of the smallest), and their binding energies by up to 7%, though the cases that depend most on the k-mesh weren't among them. In 4 cases VASP, on the same structures, differed by up to 0.02 eV in the barrier (at most 8%) and up to 0.13 eV in the binding energy (29% of that one).", "definitions": "A minimum counts if the guest has pulled none of the sheet's atoms from its place, or else only where no other was found. A landing is the lowest such one that an atom dropped from that side relaxed into, which can lie within the sheet, or at which the proposed paths stopped at over 2.1 Å from the middle on that side, if the way from there has the same top. A barrier is the path's top over that landing, so it leaves out the energy to get away again afterwards. The binding energy is the free atom's and the empty sheet's, less that of the deepest minimum that counts, which needn't lie on the path. A height is over the sheet's middle plane, as that lies about the atom. The solid metal is hcp Hf.", "empty_sheet": {"cell": "Mo27S54", "unstrained_lattice_constant_A": 3.172, "faces_are_alike": true, "widest_straight_channel_radius_to_the_nuclei_A": 1.83, "cell_moment_muB": {"r²SCAN+rVV10": 0.0, "HSE06+rVV10": 0.0, "rev-vdW-DF2": 0.0, "RPBE": 0.0}, "highest_filled_and_lowest_empty_level_from_the_upper_vacuum_eV": {"r²SCAN+rVV10": [-6.17, -4.39], "HSE06+rVV10": [-6.45, -4.27]}}, "free_atom_moment_muB": {"r²SCAN+rVV10": 2.0, "HSE06+rVV10": 2.0, "rev-vdW-DF2": 2.0, "RPBE": 2.0}, "outcome": "A trap lies on the path, out of which the atom has to climb about 4.3 eV in r²SCAN+rVV10, more than the barrier from above. In r²SCAN+rVV10 the cell's moment is 4 μB at the upper landing and 0 at the top, so the barrier assumes that the spin changes freely on the way.", "energies": {"barrier_from_above_eV": {"r²SCAN+rVV10": 2.48, "HSE06+rVV10": 1.99, "rev-vdW-DF2": 2.41, "RPBE": 2.75}, "binding_energy_eV": {"r²SCAN+rVV10": 2.94, "HSE06+rVV10": 2.93, "rev-vdW-DF2": 2.79, "RPBE": 2.04}, "top_over_the_free_atom_eV": {"r²SCAN+rVV10": -0.31, "HSE06+rVV10": -0.64, "rev-vdW-DF2": -0.21, "RPBE": 0.81}, "top_over_the_deepest_minimum_eV": {"r²SCAN+rVV10": 2.62, "HSE06+rVV10": 2.29, "rev-vdW-DF2": 2.58, "RPBE": 2.85}, "deepest_minimum_over_the_solid_metal_eV": {"r²SCAN+rVV10": 3.75}, "top_over_the_solid_metal_eV": {"r²SCAN+rVV10": 6.37}}, "agreement": {"barrier_from_above": "The 4 functionals span 0.76 eV (31% of r²SCAN+rVV10's value), and agree on the sign.", "binding_energy": "The 4 functionals span 0.90 eV (31% of r²SCAN+rVV10's value), and agree on the sign.", "top_over_the_free_atom": "The 4 functionals span 1.45 eV (468% of r²SCAN+rVV10's value), and differ in sign."}, "landing_from_above": {"height_A": 3.15, "nearest_neighbours_A": {"S": [2.41, 2.42, 2.48], "Mo": [3.18]}, "guest_hirshfeld_moment_muB": 1.8, "guest_bader_charge_e": 1.22, "largest_move_of_a_sheet_atom_A": 0.14, "cell_moment_muB": {"r²SCAN+rVV10": 4.0, "HSE06+rVV10": 4.0, "rev-vdW-DF2": 4.0, "RPBE": 4.0}, "highest_filled_and_lowest_empty_level_from_the_upper_vacuum_eV": {"r²SCAN+rVV10": [-4.42, -4.08], "HSE06+rVV10": [-4.63, -3.91]}}, "deepest_minimum": {"height_A": -2.52, "nearest_neighbours_A": {"S": [2.29, 2.4, 2.4], "Mo": [2.7]}, "guest_hirshfeld_moment_muB": 0.5, "guest_bader_charge_e": 1.58, "sheet_bonds_opened": ["Mo–S from 2.40 to 3.53 Å"], "largest_move_of_a_sheet_atom_A": 0.94, "cell_moment_muB": {"r²SCAN+rVV10": 2.0, "HSE06+rVV10": 2.0, "rev-vdW-DF2": 2.0, "RPBE": 2.0}, "highest_filled_and_lowest_empty_level_from_the_upper_vacuum_eV": {"r²SCAN+rVV10": [-4.97, -4.54], "HSE06+rVV10": [-5.2, -4.36]}}, "top_of_the_path": {"height_A": -0.12, "nearest_neighbours_A": {"S": [2.37, 2.4, 2.64, 2.69, 2.89], "Mo": [2.55, 2.55, 2.84, 3.09]}, "guest_hirshfeld_moment_muB": 0.02, "guest_bader_charge_e": 1.71, "sheet_bonds_opened": ["Mo–S from 2.40 to 4.21 Å", "Mo–S from 2.40 to 4.25 Å", "Mo–S from 2.40 to 3.55 Å"], "sheet_bonds_made": ["Mo–S from 3.98 to 2.43 Å"], "largest_move_of_a_sheet_atom_A": 1.59, "cell_moment_muB": {"r²SCAN+rVV10": 0.0, "HSE06+rVV10": 0.0, "rev-vdW-DF2": 0.0, "RPBE": 0.0}, "highest_filled_and_lowest_empty_level_from_the_upper_vacuum_eV": {"r²SCAN+rVV10": [-5.84, -5.31], "HSE06+rVV10": [-6.14, -5.19]}, "energy_of_bending_the_sheet_alone_eV": 9.29}, "lower_minimum_with_an_atom_of_the_sheet_out_of_its_place": {"under_the_deepest_that_counts_eV": 1.72, "height_A": 2.29, "from_the_axis_A": 1.07, "nearest_neighbours_A": {"S": [2.22, 2.59, 2.59], "Mo": [2.85, 2.85, 3.37]}, "sheet_bonds_opened": ["Mo–S from 2.40 to 4.17 Å", "Mo–S from 2.40 to 4.65 Å", "Mo–S from 2.40 to 4.65 Å"]}, "path": {"about": "From above to below, in r²SCAN+rVV10, without the finer mesh. Energies count from the landing from above, and the images' include the smearing's entropy.", "steps": [{"minimum_eV": 0.0, "height_A": 3.15, "nearest_neighbours_A": {"S": [2.41, 2.42, 2.48], "Mo": [3.18]}}, {"hop": "not climbed, as it looked far lower than the highest"}, {"minimum_eV": -1.88, "height_A": 2.29, "nearest_neighbours_A": {"S": [2.22, 2.59, 2.59], "Mo": [2.85, 2.85, 3.36]}}, {"hop": "climbed", "top_eV": 1.07, "images_height_A": [2.29, 2.33, 2.25, 1.9, 1.39, 1.27, 0.92, 0.59, 0.18], "images_eV": [-1.88, -1.72, -1.85, -0.93, 0.82, 0.8, 1.07, -0.1, -1.38], "images_cell_moment_muB": [0, 0, 0, 0, 0, 0, 0, 0, 0], "its_dips_relaxed": [{"minimum_eV": -1.88, "height_A": 2.29, "nearest_neighbours_A": {"S": [2.22, 2.59, 2.59], "Mo": [2.85, 2.85, 3.37]}}]}, {"minimum_eV": -1.38, "height_A": 0.18, "nearest_neighbours_A": {"S": [2.45, 2.45, 2.46, 2.52, 2.64], "Mo": [2.72, 3.15, 3.17, 3.19, 3.22, 3.27, 3.28]}}, {"hop": "climbed", "top_eV": 2.38, "images_height_A": [0.18, 0.37, 0.16, -0.12, -0.58, -1.4, -1.41, -1.66, -2.29], "images_eV": [-1.38, -0.02, 1.23, 2.39, 1.79, 1.42, 0.32, -0.83, -1.88], "images_cell_moment_muB": [0, 0, 0, 0, 0, 0, 0, 0, 0]}, {"minimum_eV": -1.88, "height_A": -2.29, "nearest_neighbours_A": {"S": [2.22, 2.59, 2.59], "Mo": [2.85, 2.85, 3.36]}}, {"hop": "climbed", "top_eV": 0.26, "images_height_A": [-2.29, -2.23, -2.2, -2.16, -2.41, -2.52, -2.6, -3.0, -3.15], "images_eV": [-1.88, -1.83, -1.7, -0.95, -0.09, -0.11, -0.12, 0.26, 0.0], "images_cell_moment_muB": [0.0, 0.0, 0.0, 0.0, 0.0, 2.0, 2.0, 2.0, 4.0]}, {"minimum_eV": 0.0, "height_A": -3.15, "nearest_neighbours_A": {"S": [2.41, 2.42, 2.48], "Mo": [3.18]}}]}, "structures": {"about": "Cartesian positions in Å, from r²SCAN+rVV10, of the guest and of 24 of the sheet's atoms about its way.", "cell": [[14.276, 8.242, 0.0], [-14.276, 8.242, 0.0], [0.0, 0.0, 17.0]], "empty": ["Mo 3.17 1.83 0.00", "Mo 0.00 1.83 0.00", "S 1.59 0.92 1.56", "S 1.59 0.92 -1.56", "S 0.00 3.66 1.56", "S 0.00 3.66 -1.56", "Mo -3.17 -3.66 0.00", "S -1.59 -4.58 1.56", "S -1.59 -4.58 -1.56", "Mo 0.00 -3.66 0.00", "S 1.59 -4.58 1.56", "S 1.59 -4.58 -1.56", "Mo -1.59 -0.92 0.00", "S 0.00 -1.83 1.56", "S 0.00 -1.83 -1.56", "Mo 1.59 -0.92 0.00", "S 3.17 -1.83 1.56", "S 3.17 -1.83 -1.56", "Mo -4.76 -0.92 0.00", "S -3.17 -1.83 1.56", "S -3.17 -1.83 -1.56", "Mo -3.17 1.83 0.00", "S -1.59 0.92 1.56", "S -1.59 0.92 -1.56"], "landing_from_above": ["Hf -1.66 -0.89 3.19", "Mo 3.18 1.84 -0.01", "Mo 0.03 1.84 -0.01", "S 1.61 0.93 1.56", "S 1.60 0.92 -1.57", "S 0.01 3.68 1.55", "S 0.00 3.67 -1.57", "Mo -3.17 -3.69 0.00", "S -1.59 -4.60 1.57", "S -1.58 -4.59 -1.56", "Mo -0.02 -3.68 0.01", "S 1.59 -4.59 1.56", "S 1.58 -4.57 -1.56", "Mo -1.62 -0.90 0.01", "S 0.00 -1.83 1.60", "S -0.02 -1.82 -1.52", "Mo 1.60 -0.89 0.00", "S 3.18 -1.82 1.55", "S 3.17 -1.83 -1.56", "Mo -4.77 -0.92 0.02", "S -3.24 -1.89 1.67", "S -3.17 -1.84 -1.53", "Mo -3.18 1.84 0.02", "S -1.57 0.98 1.65", "S -1.58 0.92 -1.53"], "deepest_minimum": ["Hf -0.27 1.68 -2.66", "Mo 3.23 1.84 0.06", "Mo 0.22 1.96 -0.01", "S 1.62 0.86 1.55", "S 1.76 0.87 -1.65", "S -0.03 3.72 1.55", "S 0.04 3.83 -1.65", "Mo -3.18 -3.69 0.01", "S -1.57 -4.56 1.56", "S -1.60 -4.61 -1.56", "Mo 0.00 -3.67 -0.04", "S 1.57 -4.55 1.56", "S 1.61 -4.60 -1.55", "Mo -1.62 -0.95 -0.18", "S -0.04 -1.79 1.45", "S 0.03 -1.87 -1.65", "Mo 1.61 -0.95 -0.06", "S 3.15 -1.83 1.55", "S 3.23 -1.86 -1.56", "Mo -4.78 -0.93 -0.03", "S -3.13 -1.80 1.49", "S -3.27 -1.96 -1.60", "Mo -3.22 1.82 -0.18", "S -1.53 0.95 1.27", "S -2.20 0.56 -2.17"], "top_of_the_path": ["Hf -0.53 -0.77 -0.30", "Mo 3.12 1.77 -0.06", "Mo -0.08 2.03 -0.12", "S 1.45 0.80 1.37", "S 1.50 0.82 -1.60", "S -0.05 3.71 1.55", "S -0.02 3.84 -1.63", "Mo -3.10 -3.59 -0.12", "S -1.53 -4.49 1.47", "S -1.48 -4.60 -1.60", "Mo 0.18 -3.77 -0.08", "S 1.70 -4.64 1.54", "S 1.78 -4.73 -1.56", "Mo -3.07 -0.48 -0.40", "S 0.33 -2.01 1.56", "S 0.55 -2.16 -1.88", "Mo 1.98 -1.15 -0.11", "S 3.40 -1.93 1.59", "S 3.51 -1.99 -1.66", "Mo -5.23 -0.98 0.30", "S -3.26 -1.82 1.50", "S -2.78 -2.02 -2.04", "Mo -3.24 2.12 -0.03", "S -1.69 0.95 1.34", "S -1.68 1.19 -1.74"]}, "run_times": ["relaxation with r²SCAN+rVV10 in our DFT code (3 atoms): 6 s on 8 vCPUs (AMD EPYC).", "starting structures, relaxed by the learned potential PET-MAD-S 1.6 (81 atoms): 48 s on 4 vCPUs (AMD EPYC).", "r²SCAN+rVV10 relaxations in our DFT code, with searches for lower electronic states, 12 runs (81 to 82 atoms): 88 to 1,247 s each on 16 vCPUs (AMD EPYC).", "a search for resting places and paths, by the learned potential PET-MAD-S 1.6 (82 atoms): 3,065 s on 8 vCPUs (AMD EPYC).", "r²SCAN+rVV10 climbing elastic band in our DFT code, with a search for lower electronic states at its top, 3 runs (82 atoms): 1,083 to 6,766 s each on 16 vCPUs (AMD EPYC, Intel Xeon).", "single points in our DFT code, with searches for lower electronic states, by r²SCAN+rVV10, rev-vdW-DF2, RPBE, 5 runs (1 to 82 atoms): 75 to 1,222 s each on 16 vCPUs (AMD EPYC).", "HSE06+rVV10 single point in our DFT code, started from r²SCAN+rVV10's, with searches for lower electronic states, 5 runs (1 to 82 atoms): 18 to 55 s each on one H200.", "single points in our DFT code, with searches for lower electronic states, by r²SCAN+rVV10 (81 atoms): 355 s on 16 vCPUs (AMD EPYC).", "r²SCAN+rVV10 relaxation of the solid metal in our DFT code (2 atoms): 29 s on 8 vCPUs (AMD EPYC)."]}